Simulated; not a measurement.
{"formula": "BaMn2Bi2", "space_group": "I4/mmm", "property": "lattice thermal conductivity", "of": {"temperature_K": 600}, "method": {"name": "the phonons' Boltzmann equation with three-phonon, four-phonon and isotope scattering but none by spins, and wave-like tunnelling between branches, on forces from r²SCAN+rVV10", "program": "The DFT code, phono3py 4.13 and FourPhonon 1.3, with our own scripts for the force constants", "known_error": "In our tests near 300 K, some in PBEsol, crystals that were too anharmonic for this method or had imaginary modes came out at 0.3 to 4 times the measured value."}, "notes": ["The crystal is taken as perfectly ordered, and any mixing of its elements on one kind of site, as in a solid solution, would usually lower the conductivity, and greatly if their masses differ widely.", "The forces are those of the antiferromagnetic state that was calculated, at 0 K. Heat that the spins carry is left out, and so is their scattering of phonons. That scattering would lower the lattice's part, above all where the spins are disordered. In our test at 300 K, MnF₂, MnO and MnTe, and NiO and Fe₂O₃ with a U, came out at 0.7 to 1.4 times their measured conductivities, but Cr₂O₃ at 3.4 times.", "Wavevectors q are in the reciprocal axes of the conventional cell.", "The vibrations are calculated without spin–orbit coupling, which can shift them with such heavy atoms.", "The remaining notes are on the crystal's structure and ground state.", "The ground state's two gaps alone don't show whether spin–orbit coupling has inverted the bands.", "Without spin–orbit coupling, the gap in r²SCAN+rVV10 of a compound of Pb, Bi or Po can be far wider than the real one, as it is in PbTe and Bi₂Te₃.", "With spin–orbit coupling a gap in r²SCAN+rVV10 is usually too narrow, unless the bands are inverted, so it needn't be nearer the real one than the gap without.", "r²SCAN+rVV10 can choose the wrong magnetic order, or give one to a crystal that really has none."], "caution": "Some of these results are doubtful; see the notes after them.", "structure": {"cell": {"a": 4.479, "c": 14.611}, "sites": [["Ba", "2a", 0, 0, 0], ["Mn", "4d", 0, 0.5, 0.25], ["Bi", "4e", 0, 0, 0.3679]], "relaxed_in": "r²SCAN+rVV10", "starting_structure": "a calculated one from the Materials Project"}, "values": {"conductivity_W_per_m_K": null}, "ground_state": {"method": "r²SCAN+rVV10", "program": "dft", "energy_above_hull_meV_per_atom": 0, "magnetic_order": "antiferromagnetic"}, "notes_on_the_results": {"notes": ["The conductivity isn't settled, since in displacements as large as thermal motion's at 600 K the cubic forces are 32.9% of the harmonic ones, and we trust force constants of the lattice at rest only up to 30%. Its phonons' widths are on average 4.2% of their frequencies. The fitted force constants give no imaginary phonon.", "The solution itself came to 0.77 W/(m K), as a mean over directions. That and the figures below may be far off, and count as no values. In our tests, crystals that were too anharmonic mostly came out at 0.4 to 0.9 times their measured conductivities, but CuI at 4 times. The force constants were fitted to the forces in 102 randomly displaced supercells, without the long-range forces of Born charges, which couldn't be calculated.", "By direction, the solution came to 0.88 W/(m K) in the plane of a and b, and 0.54 along c.", "The heat capacity is 1.40 MJ/(m³ K). In displacements as large as classical thermal motion's, the cubic forces are 33% of the harmonic ones. The strongest bonds set that figure, which says little of a loosely held atom. Over all the modes, most of which carry little heat, the phonons' widths are on average 4.2% of their frequencies, and would be 2.6% without four-phonon scattering. Four-phonon collisions make 25% of the scattering of those that carry the heat.", "Half of the heat is carried by phonons below 33 cm⁻¹, and nine tenths below 78, in a spectrum that reaches 190 and whose widest gap runs from 105 to 139. Half is carried by free paths of over 6.7 nm, in modes that hold 1.8% of the heat capacity. Half is carried by phonons that are faster than 1.3 km/s, and half by those that live longer than 4.6 ps. These medians follow whichever modes still carry the heat, so more scattering can raise them.", "By frequency, in steps of 20 cm⁻¹ from zero, the shares of the heat are 31, 28, 22, 9, 4, 0, 0 and 2%, with 3% above 160. By branch, counted from the lowest at each wavevector, the first 6 carry 19, 24, 27, 6, 7 and 4%, and the other 9 together 13%.", "These are the 8 modes with the largest shares of the heat on this mesh of 2,890 wavevectors, each with its number of equivalent wavevectors, its frequency, speed and lifetime, and their joint share: branch 3 at q = (1/17, 0, 0), ×4, 14 cm⁻¹, 3.1 km/s, 75 ps, 7.3%; branch 2 at q = (1/17, 1/17, 0), ×4, 13 cm⁻¹, 1.9 km/s, 130 ps, 4.1%; branch 1 at q = (1/17, 0, 1/5), ×8, 9 cm⁻¹, 1.5 km/s, 100 ps, 3.9%; branch 3 at q = (0, 0, 1/5), ×2, 12 cm⁻¹, 2.7 km/s, 45 ps, 1.8%; branch 3 at q = (1/17, 0, 1/5), ×8, 18 cm⁻¹, 2.9 km/s, 10 ps, 1.5%; branch 2 at q = (1/17, 1/17, 1/5), ×8, 14 cm⁻¹, 1.8 km/s, 22 ps, 1.2%; branch 3 at q = (1/17, 1/17, 0), ×4, 18 cm⁻¹, 2.8 km/s, 16 ps, 1.1%; branch 3 at q = (2/17, 0, 0), ×4, 27 cm⁻¹, 2.9 km/s, 17 ps, 1.1%. The modes nearest Γ also stand for the longer waves that the mesh misses, so their shares, and those of the lowest frequencies, depend on the mesh. The four-phonon rates are sampled at random, so the lifetime and share of a mode that is scattered mostly that way can be far off.", "It would be 45% higher without four-phonon scattering, the same with one isotope of each element, and 1% lower by relaxation times, which treat every collision as resisting the flow. Tunnelling between modes gives 10% of it, or 0.08 W/(m K), which is left out of the shares of the heat above. Our own correction for the longest sound waves, which phono3py's mesh samples poorly, gives 9% of the conductivity. In grains of 100 nm, whose walls scatter every phonon, it is 0.63 W/(m K), or 82% as much. That includes 0.08 W/(m K) of tunnelling, which was calculated again with the walls' scattering added to the modes' widths. Of the heat in those grains, tunnelling aside, half is carried below 40 cm⁻¹ and nine tenths below 84, and the lowest three branches carry 64%. With tunnelling, the conductivity within such a grain is 0.72 W/(m K) along a, 0.72 along b and 0.45 along c. Tunnelling isn't calculated again for the mean values without four-phonon scattering and with one isotope of each element, but is held at 0.08 W/(m K).", "By the fitted force constants, the lowest optical mode at Γ is 58 cm⁻¹, moving the atoms mostly perpendicular to c, with 84% of its kinetic energy on Bi and 16% on Mn; and the lowest mode of the waves that double the cell, at the zone-boundary point q = (0, 0, 1), is 29 cm⁻¹, moving the atoms mostly perpendicular to c, with 77% of its kinetic energy on Bi and 23% on Mn. Under 40 cm⁻¹ the fit can be off by tens of cm⁻¹, and can hide a weak instability. A mode can be low because its atoms are heavy, so these shares needn't show which atom is held most loosely.", "At 600 K its phonons are strongly damped. Heat then also shifts their frequencies, which is left out, and can change the value by a third or more.", "A separate calculation of its harmonic spectrum, by frozen waves, found no imaginary mode at its own wavevectors."]}, "run_times": {"this_property": ["Drawing of randomly displaced supercells: 1 s on 4 vCPUs (AMD EPYC).", "r²SCAN+rVV10 single point, 106 runs (spin-polarised): from 17 s (20 atoms, 3×3×3 k-mesh) to 1.9 min (30 atoms, 60 k-points) on 16 vCPUs (AMD EPYC), summing to 73 min.", "PBEsol+U single point, 6 runs (5 atoms, spin-polarised): from 6 s (32 k-points, light settings) to 18 s (256 k-points) on 4 vCPUs (AMD EPYC), summing to 65 s.", "PBEsol+U search for the lowest filling of the orbitals, 2 runs (5 atoms, 25 k-points, spin-polarised, light settings): 4 to 5 s each on 4 vCPUs (AMD EPYC).", "PBEsol+U relaxation (5 atoms, 147 k-points, spin-polarised, 5 steps): 20 s on 4 vCPUs (AMD EPYC).", "PBEsol+U single point with band energies, 2 runs (5 atoms, 243 k-points, spin-polarised): 15 s (bands at 6 k-points) and 35 s (bands at 88 k-points) on 4 vCPUs (AMD EPYC).", "phono3py and FourPhonon, phonon Boltzmann transport with three-phonon scattering and randomly sampled four-phonon processes, after a fit of force constants to given forces (5 atoms, 2,890 three-phonon q-points): 3.0 min on 16 vCPUs (AMD EPYC).", "Together these used 21 vCPU-hours."]}}